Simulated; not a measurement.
{"formula": "V3Cr2Al", "space_group": "P4/mmm", "property": "magnetic ordering temperature, exchange couplings and magnons", "method": {"name": "r²SCAN linear response, with a classical Monte Carlo", "program": "The DFT code and UppASD 6.0.2"}, "notes": ["The spins are turned slightly, with all the electrons free to relax, and the energy is mapped on E = −Σ J e·e over pairs of unit vectors, so a positive J favours parallel spins.", "The Curie–Weiss temperature is much rougher than an ordering temperature, and can have the wrong sign where couplings compete.", "A coupling's neighbours are the number of such pairs that an atom of its first site has, on average.", "An element's sites are numbered as they come in the structure.", "The remaining notes are on the crystal's structure and ground state.", "r²SCAN puts the magnetic metals Cr, Fe and Co too low in energy beside many of their compounds, so one that has been made can seem unstable, most of all where that element is among its competing phases.", "r²SCAN can give a metal moments that are too large, or that the real one lacks, and can choose the wrong order."], "caution": "Some of these results are doubtful; see the notes after them.", "structure": {"cell": {"a": 3.033, "c": 8.77}, "sites": [["V", "1a", 0, 0, 0], ["V", "2g", 0, 0, 0.3162], ["Cr", "2h", 0.5, 0.5, 0.1678], ["Al", "1d", 0.5, 0.5, 0.5]], "relaxed_in": "r²SCAN", "starting_structure": "a calculated one from the Alexandria database"}, "values": {"neel_temperature_K": 1300, "mean_field_temperature_K": 1960, "curie_weiss_temperature_K": -3910, "model_keeps_the_order": true, "magnon_bandwidth_meV": 759, "fastest_magnon_speed_km_per_s": 160, "slowest_magnon_speed_km_per_s": 110, "mean_spins_with_what_they_induce_μB": {"V1": 1.26, "V2": 1.56, "Cr": 1.55}, "chief_couplings": [{"pair": "V2–Cr", "distance_Å": 2.51, "neighbours": 4, "spins": "opposed", "J_meV": -113.1}, {"pair": "V1–Cr", "distance_Å": 2.6, "neighbours": 8, "spins": "opposed", "J_meV": -78.3}, {"pair": "V1–V2", "distance_Å": 2.77, "neighbours": 2, "spins": "parallel", "J_meV": -57.6}, {"pair": "Cr–Cr", "distance_Å": 2.94, "neighbours": 1, "spins": "parallel", "J_meV": -8.3}, {"pair": "Cr–Cr", "distance_Å": 3.03, "neighbours": 4, "spins": "parallel", "J_meV": -21.5}, {"pair": "V1–V1", "distance_Å": 3.03, "neighbours": 4, "spins": "parallel", "J_meV": -26.2}, {"pair": "V2–V2", "distance_Å": 3.03, "neighbours": 4, "spins": "parallel", "J_meV": -19.9}, {"pair": "V2–V2", "distance_Å": 3.22, "neighbours": 1, "spins": "opposed", "J_meV": -48.3}, {"pair": "V2–V2", "distance_Å": 5.37, "neighbours": 4, "spins": "opposed", "J_meV": -13.2}]}, "ground_state": {"method": "r²SCAN", "program": "dft", "energy_above_hull_meV_per_atom": 103, "magnetic_order": "antiferromagnetic"}, "notes_on_the_results": {"notes": ["The state that began with all its spins parallel has lost its moments, and lies 26 meV per spin above this order in r²SCAN, which is far less than parallel spins do in the model. So its spins don't follow the model, and none of these values can be relied on.", "In this calculation it is a metal.", "All of one atom's couplings add up to: V1 +384, V2 +442, Cr +616 meV. In such a sum each counts as positive where it favours this order. The model fades them out between 12 and 24 Å, and each sum is of the faded ones, though the chief couplings are given whole. In the model, parallel spins lie 760 meV per spin above this order, with the structure held.", "In the model this order is stable against every small turn, so no spiral, canting or other order lies lower.", "Couplings that oppose this order cancel 37% of those that favour it. The Monte Carlo's figure is sensitive to errors in that share.", "The magnons are from linear spin-wave theory without anisotropy. The higher magnons would be broadened by the electrons' spin flips.", "The response is on a k-mesh of 768 points, with a smearing of 0.1 eV.", "A metal's distant couplings converge slowly. In our test on 142 metals of up to 16 atoms, by the force theorem, a k-mesh 1.5 times as fine, with the couplings faded out by 36 Å, changed the mean-field temperature by a median 1%. It changed those stiffnesses and magnon speeds that we would give as values by a median 3%, and one in ten by over 14%, and it reversed the order's stability against small turns in 9 of the metals."]}, "run_times": {"this_property": ["r²SCAN single point (12 atoms, 98 k-points, spin-polarised, light settings): 8 s on 4 vCPUs (AMD EPYC).", "r²SCAN single point with exchange couplings (12 atoms, 768 k-points, spin-polarised): 6.8 min on 16 vCPUs (Intel Xeon).", "UppASD, classical Heisenberg Monte Carlo temperature scan with the model's ground state and spin waves (10 spins and 18,068 couplings per cell, supercells of some thousands of spins): 24 min on 4 vCPUs (AMD EPYC).", "Together these used 3.4 vCPU-hours."]}}